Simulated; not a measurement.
{"title": "Ligand's removal by a hydrogen atom, on α-cristobalite SiO₂(101) with 4.9 single silanols per nm²: first AlMe₂(OiPr) monomer binds at O–H and loses Me as CH₄; and in this step an H atom takes the grafted group's Me, as CH₄", "sort": "ligand's removal by a hydrogen atom", "process": "Steps of this sort occur in a plasma's half-cycle of atomic layer deposition. These molecules and this surface are one of many combinations that were calculated for comparison, and need not be a working process.", "equation": "O–AlMe(OiPr)* + H → O–Al(OiPr)* + CH₄", "notation": "A star marks what is bound to the surface. The atoms before a grafted atom count the surface's hydrogens that its ligands have taken, and it may be bonded to more. Me is methyl and OiPr is isopropoxo.", "surface": "α-cristobalite SiO₂(101) with 4.9 single silanols per nm², carrying the product of O–H* + AlMe₂(OiPr) → O–AlMe(OiPr)* + CH₄. Its Al atom is bonded to one O and one OH of the face's own", "molecules": ["AlMe₂(OiPr), isopropoxodimethylaluminium (DMAI)", "H, hydrogen atom", "CH₄, methane"], "series": [{"series": "on several surfaces: first AlMe₂(OiPr) monomer binds at X–H and loses Me as CH₄; and in this step an H atom takes the grafted group's Me, as CH₄", "what_changes": "the surface", "here": "α-cristobalite SiO₂(101) with 4.9 single silanols per nm²"}, {"series": "on α-cristobalite SiO₂(101) with 4.9 single silanols per nm²: first a precursor of Al binds at O–H and loses Me as CH₄; and in this step an H atom takes the grafted group's Me, as CH₄", "what_changes": "the rest of the precursor", "here": "AlMe₂(OiPr) monomer"}, {"series": "on α-cristobalite SiO₂(101) with 4.9 single silanols per nm²: first AlMe₂(OiPr) monomer binds at O–H and loses Me as CH₄; and in this step an H atom takes the grafted group's L, as HL", "what_changes": "which ligand L reacts", "here": "Me"}], "method": {"slab": "The slab was cut from the bulk crystal, with two sheets of tetrahedra. Its lowest layers are held at the bulk's places, and their cut bonds are capped with H. Its top was annealed with the learned potential PET-MAD-S 1.6, and r²SCAN+rVV10 then chose among several forms. The cell has r²SCAN+rVV10's own lattice constants. For this record DFT relaxed all but the 40 held atoms of the slab's 127 (AlSi₃₂C₄H₂₅O₆₅), in a periodic cell of 12.86 by 12.86 Å at 99° (1.63 nm²) that is 25 Å high.", "dft": "Plane-wave PAW DFT in our DFT code, with a cutoff of 540 eV (around which the plane waves fade out), the Γ point alone, Gaussian smearing of 0.01 eV and a dipole correction. Each gas is one molecule in a box, at the same cutoff. Structures were converged on r²SCAN+rVV10's own forces, to 0.03 eV/Å unless a doubt says otherwise, by our optimiser, in which a learned potential only chooses the next point. Each energy is then a single point with a search for lower electronic states, magnetic ones included. The values in HSE06-D3(BJ), rev-vdW-DF2, RPBE and ωB97M-V are such single points on r²SCAN+rVV10's structures, and not those methods' own minima or saddles. RPBE has no dispersion term, so can put a state that dispersion binds, as it does a large adsorbed molecule, far too high.", "search": "Paths were searched with the potential PET-MAD (PET-MAD-S 1.6, learned from r²SCAN without spin), with D3(BJ) added. From 1 choice of reacting atoms it relaxed 225 poses with the bonds half made, tried to climb from 10 of them to saddles, and drove the bonds from 20 other starts, and found 5 paths, repeats included. 2 of the lowest paths were then tried in DFT. The record gives one that runs downhill from the gas if there is one, and otherwise the lowest, preferring those without side reactions. Each saddle has a negative curvature in DFT, and was followed down on both sides. A lower path, or another reaction altogether, may exist. Any barrier between the gas and the path's start wasn't searched for in DFT.", "zero_point_terms": "They are harmonic, from the vibrations of 10 atoms at and around the reacting bonds, with all the others held. Each is for r²SCAN+rVV10's own states, and needn't suit a method whose value is between others.", "warnings": "The optimiser's points go through the program's interface for dynamics, which can warn of a trajectory's energy whenever the search jumps to an unrelated structure. A real change of electronic state at a given structure shows against its single point, and is then listed as a doubt."}, "known_errors": ["This sort of step hasn't been checked against measurements. Where 17 of our saddles' energies from the gas were set against experiments, mostly for small molecules on silicon and metals, r²SCAN+rVV10 was off by 0.38 eV on average (70% of their mean size), and too low in 16. On the same structures the error was 0.30 eV (55%) in rev-vdW-DF2, 0.28 eV (51%) in RPBE.", "In 97 random steps of this kind, searched with one potential, a second search with twice the tries found a path more than 0.1 eV lower, or one with no barrier, in 16, where barriers averaged 0.9 eV. Three slower ones hadn't ended, and neither search can find a mechanism that wasn't among its routes.", "On our structures, mostly of non-metals, VASP's single points repeated 133 of r²SCAN+rVV10's barriers to 0.008 eV on average (1% of their mean size), and 159 reaction energies to 0.012 eV (1%). A finer k-mesh moved such values by under 0.01 eV on average (under 1%), and by 0.17 eV at most.", "Energies are electronic ones, extrapolated to no smearing, with no zero-point, thermal or entropy terms and no spin–orbit coupling. They hold for this slab and coverage, and the slab's size wasn't varied for this case."], "reacting_bonds": {"site_and_mechanism": "at the ligand's C", "bonds_to_form": ["H128–C113"], "bonds_to_break": ["Al112–C113"]}, "outcome": "One saddle was found on the path.", "values": [{"quantity": "barrier", "definition": "The energy of the saddle less that of intermediate 1. That minimum lies above the reactants apart in ωB97M-V, so there the rise from the gas is larger.", "eV": {"r²SCAN+rVV10": 0.72, "HSE06-D3(BJ)": 0.81, "rev-vdW-DF2": 0.6, "RPBE": 0.73, "ωB97M-V": 0.94}, "agreement": "The slab's 4 methods with dispersion span 0.34 eV, or 47% of r²SCAN+rVV10's value.", "zero_point_term_to_add_eV": {"r²SCAN+rVV10": 0.11}}, {"quantity": "saddle's energy from the gas", "definition": "The energy of the saddle less that of the reactants apart. It's negative where the saddle lies below the gas's level.", "eV": {"r²SCAN+rVV10": 0.66, "HSE06-D3(BJ)": 0.84, "rev-vdW-DF2": 0.55, "RPBE": 0.83, "ωB97M-V": 1.06}, "agreement": "The slab's 4 methods with dispersion agree on the sign, and span 0.51 eV, or 77% of r²SCAN+rVV10's value. RPBE, without dispersion, has the same sign as r²SCAN+rVV10.", "zero_point_term_to_add_eV": {"r²SCAN+rVV10": 0.13}}, {"quantity": "reverse barrier", "definition": "The energy of the saddle less that of the path's end.", "eV": {"r²SCAN+rVV10": 1.79, "HSE06-D3(BJ)": 1.88, "rev-vdW-DF2": 1.79, "RPBE": 1.87, "ωB97M-V": 1.95}, "agreement": "The slab's 4 methods with dispersion span 0.16 eV, or 9% of r²SCAN+rVV10's value.", "zero_point_term_to_add_eV": {"r²SCAN+rVV10": -0.13}}, {"quantity": "largest rise", "definition": "Each method's own largest rise from one state to a later one, between the reactants and the products, among the states that it calculated. In r²SCAN+rVV10 it's from intermediate 1 to the saddle.", "eV": {"r²SCAN+rVV10": 0.72, "HSE06-D3(BJ)": 0.84, "rev-vdW-DF2": 0.6, "RPBE": 0.83, "ωB97M-V": 1.06}, "agreement": "The slab's 4 methods with dispersion span 0.46 eV, or 64% of r²SCAN+rVV10's value.", "zero_point_term_to_add_eV": {"r²SCAN+rVV10": 0.11}}, {"quantity": "adsorption energy", "definition": "The energy of intermediate 1 less that of the reactants apart. It's negative where the gas binds, before it reacts. Only places near the reacting sites were searched.", "eV": {"r²SCAN+rVV10": -0.05, "HSE06-D3(BJ)": 0.03, "rev-vdW-DF2": -0.05, "RPBE": 0.1, "ωB97M-V": 0.12}, "agreement": "The slab's 4 methods with dispersion disagree on the sign, and span 0.17 eV. RPBE, without dispersion, has the opposite sign to r²SCAN+rVV10.", "zero_point_term_to_add_eV": {"r²SCAN+rVV10": 0.02}}, {"quantity": "reaction energy", "definition": "The energy of the products apart less that of the reactants apart. It's negative where the step releases energy. The surface after was relaxed from this path's end, and may not be in its lowest form.", "eV": {"r²SCAN+rVV10": -0.89, "HSE06-D3(BJ)": -0.8, "rev-vdW-DF2": -1.03, "RPBE": -1.13, "ωB97M-V": -0.66}, "agreement": "The slab's 4 methods with dispersion agree on the sign, and span 0.37 eV, or 42% of r²SCAN+rVV10's value. RPBE, without dispersion, has the same sign as r²SCAN+rVV10.", "zero_point_term_to_add_eV": {"r²SCAN+rVV10": 0.24}}, {"quantity": "reaction energy before anything leaves", "definition": "The energy of the path's end less that of the reactants apart.", "eV": {"r²SCAN+rVV10": -1.12, "HSE06-D3(BJ)": -1.04, "rev-vdW-DF2": -1.23, "RPBE": -1.04, "ωB97M-V": -0.89}, "agreement": "The slab's 4 methods with dispersion agree on the sign, and span 0.34 eV, or 30% of r²SCAN+rVV10's value. RPBE, without dispersion, has the same sign as r²SCAN+rVV10.", "zero_point_term_to_add_eV": {"r²SCAN+rVV10": 0.26}}, {"quantity": "desorption energy of what leaves", "definition": "The energy of the products apart less that of the path's end. It includes the surface's relaxation afterwards, and no barrier to it was searched for.", "eV": {"r²SCAN+rVV10": 0.23, "HSE06-D3(BJ)": 0.24, "rev-vdW-DF2": 0.21, "RPBE": -0.09, "ωB97M-V": 0.23}, "agreement": "The slab's 4 methods with dispersion agree on the sign, and span 0.03 eV, or 13% of r²SCAN+rVV10's value. RPBE, without dispersion, has the opposite sign to r²SCAN+rVV10.", "zero_point_term_to_add_eV": {"r²SCAN+rVV10": -0.03}}], "rate_constants": {"about": "log₁₀ of rates in s⁻¹ over one saddle at one site, by harmonic transition-state theory. Each takes its method's energies, and r²SCAN+rVV10's quantum vibrations of the atoms that the zero-point terms cover, with those under 50 cm⁻¹ raised to that. The spread is that of the methods with dispersion. It isn't the whole error, since tunnelling, other paths, anharmonic motion and the other atoms' entropy are left out. None is given where a barrier is too low for the theory, or from a molecule that the method binds by under 3kT. They haven't been checked against measurements, and aren't rates of growth or etching.", "tables": [{"of": "From the gas over the saddle. It's for a free site and an ideal gas at 1 Torr, and holds while adsorbed molecules mostly desorb again. None is given where they would mostly fill the site.", "rates": [{"celsius": 100, "log10_per_second": {"r²SCAN+rVV10": -6.1, "HSE06-D3(BJ)": -8.4, "rev-vdW-DF2": -4.6, "RPBE": -8.3, "ωB97M-V": -11.4}, "spread_in_decades": 6.8}, {"celsius": 200, "log10_per_second": {"r²SCAN+rVV10": -3.9, "HSE06-D3(BJ)": -5.8, "rev-vdW-DF2": -2.7, "RPBE": -5.7, "ωB97M-V": -8.1}, "spread_in_decades": 5.4}, {"celsius": 300, "log10_per_second": {"r²SCAN+rVV10": -2.6, "HSE06-D3(BJ)": -4.1, "rev-vdW-DF2": -1.6, "RPBE": -4.0, "ωB97M-V": -6.0}, "spread_in_decades": 4.4}, {"celsius": 400, "log10_per_second": {"r²SCAN+rVV10": -1.6, "HSE06-D3(BJ)": -2.9, "rev-vdW-DF2": -0.7, "RPBE": -2.8, "ωB97M-V": -4.5}, "spread_in_decades": 3.8}]}, {"of": "Backwards from the path's end over the saddle. The molecule can desorb instead, so this doesn't rank gases by how readily they react.", "rates": [{"celsius": 100, "log10_per_second": {"r²SCAN+rVV10": -11.7, "HSE06-D3(BJ)": -13.0, "rev-vdW-DF2": -11.7, "RPBE": null, "ωB97M-V": -14.0}, "spread_in_decades": 2.3}, {"celsius": 200, "log10_per_second": {"r²SCAN+rVV10": -7.1, "HSE06-D3(BJ)": -8.1, "rev-vdW-DF2": -7.1, "RPBE": null, "ωB97M-V": -8.9}, "spread_in_decades": 1.8}, {"celsius": 300, "log10_per_second": {"r²SCAN+rVV10": -4.1, "HSE06-D3(BJ)": -4.9, "rev-vdW-DF2": -4.1, "RPBE": null, "ωB97M-V": -5.5}, "spread_in_decades": 1.4}, {"celsius": 400, "log10_per_second": {"r²SCAN+rVV10": -1.9, "HSE06-D3(BJ)": -2.6, "rev-vdW-DF2": -1.9, "RPBE": null, "ωB97M-V": -3.2}, "spread_in_decades": 1.3}]}]}, "notes": ["Where two minima follow each other on the path, the saddle between them wasn't located. They can differ in conformation or in bonding.", "A separate search over sites and conformers found no product of this equation alone that lies more than 0.05 eV below this path's."], "states": {"about": "All of these are r²SCAN+rVV10's, unless a key names another method. An atom's number is its place in the cell, and a bonded neighbour is any atom within about 1.3 times the sum of the covalent radii, which at a saddle can be a mere contact. Energies count from the surface before the step, with any arriving gas far away. An imaginary wavenumber is from DFT's curvature along a direction that the optimiser's model gave, so its size is a lower limit. Stiff vibrations are the harmonic ones above 1300 cm⁻¹, of the atoms around the reacting bonds alone. Atoms' moments are Hirshfeld's. A slab's gap and edges are those of the whole thin slab at its k-points, surface states and underside included, so they aren't the material's own. Where a molecule has no bound empty level, its LUMO is a state of its box. The dipole is the whole cell's, and is positive where its positive end is on top.", "in_order": [{"state": "the surface before the step", "is": "a minimum", "lengths_Å": {"Al112–C113": 1.94}, "stiff_vibrations_per_cm": [1450, 1453, 3014, 3078, 3086, 3659], "bonded_neighbours_Å": {"Al112": "O98 1.73, O120 1.74, O104 1.99, C113 1.94", "C113": "H115 1.09, H116 1.09, H114 1.09, Al112 1.94"}, "bader_charges_e": {"Al112": 2.52, "C113": -0.74}, "gap_eV": {"r²SCAN+rVV10": 5.28, "HSE06-D3(BJ)": 6.23}, "band_edges_from_the_vacuum_eV": {"r²SCAN+rVV10": {"highest_filled": -6.73, "lowest_empty": -1.45}, "HSE06-D3(BJ)": {"highest_filled": -7.49, "lowest_empty": -1.26}}, "dipole_e_Å": 0.06}, {"state": "the arriving gas", "is": "an atom of H", "bonded_neighbours_Å": {"H128": "none"}, "bader_charges_e": {"H128": 0.0}, "moments_muB": {"molecule": 1.0, "H128": 1.0}}, {"state": "the path's start", "is": "a minimum", "energy_eV": -0.03, "lengths_Å": {"H128–C113": 3.08, "Al112–C113": 1.94}}, {"state": "intermediate 1", "is": "a minimum", "energy_eV": -0.05, "lengths_Å": {"H128–C113": 2.84, "Al112–C113": 1.95}, "stiff_vibrations_per_cm": [1421, 1444, 2897, 3051, 3095, 3631], "bonded_neighbours_Å": {"Al112": "O98 1.72, O120 1.73, O104 1.97, C113 1.95", "C113": "H115 1.09, H116 1.09, H114 1.10, Al112 1.95", "H128": "none"}, "bader_charges_e": {"Al112": 2.53, "C113": -0.73, "H128": 0.0}, "moments_muB": {"cell": 1.0, "H128": 0.79}, "gap_eV": {"r²SCAN+rVV10": 3.03, "HSE06-D3(BJ)": 4.44}, "dipole_e_Å": 0.13}, {"state": "the saddle", "is": "a saddle", "energy_eV": 0.66, "lengths_Å": {"H128–C113": 1.49, "Al112–C113": 2.2}, "angles_deg": {"Al112–C113–H128": 157}, "imaginary_wavenumber_per_cm": 1031, "stiff_vibrations_per_cm": [1344, 1384, 3049, 3224, 3265, 3587], "bonded_neighbours_Å": {"Al112": "O98 1.72, O120 1.73, O104 1.99, C113 2.20", "C113": "H115 1.08, H116 1.08, H114 1.09, Al112 2.20", "H128": "none"}, "bader_charges_e": {"Al112": 2.37, "C113": -0.59, "H128": -0.14}, "moments_muB": {"cell": 1.0, "H128": 0.36, "Al112": 0.24, "C113": 0.11}, "gap_eV": {"r²SCAN+rVV10": 1.86, "HSE06-D3(BJ)": 2.15}, "dipole_e_Å": 0.15}, {"state": "the path's end", "is": "a minimum", "energy_eV": -1.12, "lengths_Å": {"H128–C113": 1.09, "Al112–C113": 5.65}, "bonded_neighbours_Å": {"Al112": "O98 1.73, O120 1.74, O104 2.00", "C113": "H115 1.09, H128 1.09, H114 1.09, H116 1.09", "H128": "C113 1.09"}, "bader_charges_e": {"Al112": 1.81, "C113": -0.02, "H128": 0.01}, "moments_muB": {"cell": 1.0, "Al112": 0.74}, "gap_eV": {"r²SCAN+rVV10": 2.23, "HSE06-D3(BJ)": 2.7}, "dipole_e_Å": 0.08}, {"state": "the surface after the step", "is": "a minimum", "stiff_vibrations_per_cm": [3643], "bonded_neighbours_Å": {"Al112": "O98 1.73, O120 1.74, O104 2.00"}, "bader_charges_e": {"Al112": 1.81}, "moments_muB": {"cell": 1.0, "Al112": 0.74}, "gap_eV": {"r²SCAN+rVV10": 2.23, "HSE06-D3(BJ)": 2.7}, "band_edges_from_the_vacuum_eV": {"r²SCAN+rVV10": {"highest_filled": -4.59, "lowest_empty": -2.36}, "HSE06-D3(BJ)": {"highest_filled": -4.94, "lowest_empty": -2.24}}, "dipole_e_Å": 0.06}, {"state": "the leaving gas", "is": "a molecule of CH₄", "lengths_Å": {"H128–C113": 1.09}, "bonded_neighbours_Å": {"C113": "H128 1.09, H114 1.09, H116 1.09, H115 1.09", "H128": "C113 1.09"}, "bader_charges_e": {"C113": 0.02, "H128": -0.01}, "homo_lumo_gap_eV": {"r²SCAN+rVV10": 9.74, "HSE06-D3(BJ)": 10.18}}]}, "structures": {"about": "Positions in Å of the reacting groups and the atoms that hold them, with the vacuum along +z. The slab is periodic in its plane, so two bonded atoms may be printed a cell apart. The minima and saddles are r²SCAN+rVV10's.", "the path's start": "O98 1.59 11.28 13.83; O104 4.56 11.52 14.09; Al112 2.81 11.63 15.00; C113 3.12 10.33 16.41; H114 3.39 9.35 15.98; H115 2.22 10.16 17.01; H116 3.92 10.61 17.10; O120 2.73 13.33 15.35; H128 3.89 7.56 17.51", "the saddle": "O98 1.61 11.27 13.80; O104 4.60 11.46 14.09; Al112 2.83 11.57 14.98; C113 3.23 9.61 15.90; H114 3.02 9.36 14.87; H115 2.44 9.50 16.63; H116 4.22 9.86 16.24; O120 2.76 13.25 15.39; H128 3.62 8.18 15.96", "the path's end": "O98 1.64 11.23 13.83; O104 4.62 11.51 14.12; Al112 2.84 11.60 15.02; C113 3.17 5.97 15.41; H114 2.59 6.87 15.19; H115 2.50 5.24 15.86; H116 3.97 6.20 16.12; O120 2.73 13.30 15.37; H128 3.58 5.55 14.50"}, "run_times": ["search for the lowest product with the learned potential PET-MAD and D3(BJ), 2 runs (128 to 132 atoms): 255 to 746 s each on 16 vCPUs (AMD EPYC, Intel Xeon).", "first guesses at the step's saddles with the learned potential PET-MAD and D3(BJ) (132 atoms): 565 s on 16 vCPUs (AMD EPYC).", "relaxations with a learned potential, and not DFT (127 atoms): 65 s on one shared H100.", "checks of the proposed structures with the learned potential PET-MAD and D3(BJ) (132 atoms): 47 s on 8 vCPUs (Intel Xeon).", "r²SCAN+rVV10 relaxation in our DFT code, with the learned potential PET-MAD choosing the steps, 13 runs (112 to 128 atoms): 32 to 1,906 s each on 16 vCPUs (AMD EPYC, AMD EPYC 9755, Intel Xeon).", "r²SCAN+rVV10 single point in our DFT code, with a search for lower electronic states, 16 runs (112 to 128 atoms): 43 to 363 s each on 16 vCPUs (AMD EPYC, Intel Xeon).", "r²SCAN+rVV10 relaxation of a molecule in our DFT code, with the learned potential PET-MAD choosing the steps, 4 runs (1 to 20 atoms): 14 to 46 s each on 8 vCPUs (AMD EPYC).", "r²SCAN+rVV10 single point of a molecule in our DFT code, with a search for lower electronic states, 4 runs (1 to 20 atoms): 15 to 52 s each on 8 vCPUs (AMD EPYC, Intel Xeon).", "search for the step's paths with the learned potential PET-MAD and D3(BJ) (128 atoms): 2,388 s on 16 vCPUs (AMD EPYC).", "r²SCAN+rVV10 search for saddles and their ends in our DFT code, with the learned potential PET-MAD choosing the steps (128 atoms): 7,191 s on 16 vCPUs (AMD EPYC).", "rev-vdW-DF2 single point of a molecule in our DFT code, with a search for lower electronic states, 2 runs (1 to 5 atoms): 10 to 17 s each on 8 vCPUs (AMD EPYC).", "RPBE single point of a molecule in our DFT code, with a search for lower electronic states, 2 runs (1 to 5 atoms): 9 to 10 s each on 8 vCPUs (AMD EPYC).", "HSE06-D3(BJ) single point of a molecule in our DFT code, with a search for lower electronic states, 2 runs (1 to 5 atoms): 9 to 15 s each on 8 vCPUs (AMD EPYC).", "ωB97M-V single point of a molecule in our DFT code, with a search for lower electronic states, 2 runs (1 to 5 atoms): 31 to 40 s each on 8 vCPUs (AMD EPYC).", "rev-vdW-DF2 single point in our DFT code, with a search for lower electronic states (127 atoms): 57 s on 16 vCPUs (AMD EPYC).", "RPBE single point in our DFT code, with a search for lower electronic states (127 atoms): 51 s on 16 vCPUs (AMD EPYC).", "HSE06-D3(BJ) single point in our DFT code, with a search for lower electronic states (127 atoms): 27 s on one H200.", "ωB97M-V single point in our DFT code, with a search for lower electronic states (127 atoms): 551 s on 16 vCPUs (AMD EPYC).", "rev-vdW-DF2 single points on 4 structures in our DFT code, with a search for lower electronic states (128 atoms): 221 s on 16 vCPUs (AMD EPYC).", "RPBE single points on 4 structures in our DFT code, with a search for lower electronic states (128 atoms): 197 s on 16 vCPUs (AMD EPYC).", "HSE06-D3(BJ) single points on 4 structures in our DFT code, with a search for lower electronic states (128 atoms): 781 s on 16 vCPUs (AMD EPYC).", "ωB97M-V single points on 4 structures in our DFT code, with a search for lower electronic states (128 atoms): 8,733 s on 16 vCPUs (Intel Xeon).", "r²SCAN+rVV10 force constants by finite differences in our DFT code, 5 runs (123 to 128 atoms): 464 to 2,777 s each on 16 vCPUs (AMD EPYC, Intel Xeon).", "r²SCAN+rVV10 force constants by finite differences in our DFT code, 2 runs (1 to 5 atoms): 34 to 64 s each on 8 vCPUs (AMD EPYC)."]}